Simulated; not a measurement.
{"formula": "Rb2HfBr4F2", "space_group": "C2/m", "property": "relaxed structure and formation energy", "method": {"name": "r²SCAN+rVV10", "program": "dft"}, "notes": ["A learned potential took the relaxation's first steps, and DFT finished it. No distortion of lower symmetry was looked for, except any that an order of spins or orbitals brings, so the crystal may be unstable against one.", "The values with spin–orbit coupling rest on a further run, with no atom moved. All the others leave it out.", "The hull is built from a list of measured and predicted phases of these elements, in the same method. Most of those were relaxed by a learned potential and then loosely by DFT, which in a few left the potential's cell as it was.", "In our tests the cohesive energies of 22 transition metals missed by 0.4 eV per atom on average, and a compound carries its elements' errors in proportion.", "The formation energy is relative to bcc Rb, hcp Hf, solid Br₂ and F₂ molecules.", "Our list of phases has no other structure of this formula, so none was compared.", "The gap of a halide in r²SCAN+rVV10 is typically 25 to 35% too narrow, by our tests."], "structure": {"cell": {"a": 11.703, "b": 7.529, "c": 5.843, "beta": 102.88}, "sites": [["Rb", "4i", 0.3283, 0, 0.6674], ["Hf", "2a", 0, 0, 0], ["Br", "8j", 0.0999, 0.2502, 0.799], ["F", "4i", 0.1366, 0, 0.267]], "relaxed_in": "r²SCAN+rVV10", "before_relaxation": {"source": "a calculated one from the Alexandria database", "space_group": "C2/m", "cell": {"a": 12.086, "b": 7.795, "c": 6.094, "beta": 104.27}, "sites": [["Rb", "4i", 0.3238, 0, 0.6704], ["Hf", "2a", 0, 0, 0], ["Br", "8j", 0.0955, 0.2444, 0.8065], ["F", "4i", 0.1351, 0, 0.2608]]}}, "values": {"formation_energy_eV_per_atom": -2.465, "energy_above_hull_meV_per_atom": 52, "cohesive_energy_eV_per_atom": 4.25, "band_gap_eV": 3.62, "gap_is_direct": false, "least_direct_gap_eV": 3.72, "density_g_per_cm3": 4.68, "volume_Å3_per_atom": 27.88, "magnetic_order": "none", "formation_energy_with_spin_orbit_eV_per_atom": -2.462, "band_gap_with_spin_orbit_eV": 3.6, "least_direct_gap_with_spin_orbit_eV": 3.7, "dimensions_of_bonding": 3, "is_polar": false, "nearest_neighbours_Å": {"Hf–F": 1.97, "Hf–Br": 2.63, "Rb–F": 2.86}, "neighbours": {"Rb": "1 F at 2.86 Å and 8 Br at 3.49 to 3.63 Å", "Hf": "2 F at 1.97 Å (180° apart) and 4 Br at 2.63 Å [HfF₂Br₄ octahedron]", "Br": "1 Hf at 2.63 Å and 4 Rb at 3.49 to 3.63 Å", "F": "1 Hf at 1.97 Å and 1 Rb at 2.86 Å"}, "lowest_mixture_of_other_formulas": [{"formula": "Rb2HfBr6", "space_group": "Fm-3m", "share_of_atoms": 0.5, "formation_energy_eV_per_atom": -1.863, "structure_is_by_analogy": true}, {"formula": "HfF4", "space_group": "P2_1/c", "share_of_atoms": 0.278, "formation_energy_eV_per_atom": -4.119, "structure_is_by_analogy": true}, {"formula": "RbBr", "space_group": "Pm-3m", "share_of_atoms": 0.222, "formation_energy_eV_per_atom": -1.985, "structure_is_from": "the Materials Project"}], "energy_above_that_mixture_meV_per_atom": 52}, "notes_on_the_results": {"notes": ["The HfF₄ in the mixture lies 9 meV per atom below a measured form, which is in space group C2/c (COD 1539700).", "The RbBr in the mixture lies 3 meV per atom below its usual form, which is in space group Fm-3m (COD 9009737).", "No moments survive from a start with parallel spins.", "The band gap is indirect, from the zone-boundary point k = (0, 0, 0.5) to Γ. The least direct gap lies at the zone-boundary point k = (0, 0, 0.5). Here k is in the reciprocal axes of the conventional cell."], "on_the_method": {"known_error": "On compounds with a large volume per atom in our tests, it missed measured formation enthalpies by 0.06 eV per atom and volumes by 1.7% on average. Its competing phases and elements may have used any of our builds. Put on one zero, their energies agreed within 0.13 meV per atom in nine of ten, but about one magnetic run in fifty ended in another state."}}, "run_times": {"relaxation_and_ground_state": ["The learned potential PET-MAD, first guess at the structure, which DFT may not use (9 atoms): 7 s on 4 vCPUs (Intel Xeon).", "r²SCAN+rVV10 single point, 2 runs (9 atoms): 7 s (30 k-points) and 14 s (36 k-points, spin-polarised) on 4 vCPUs (Intel Xeon).", "r²SCAN+rVV10 single point (9 atoms, 180 k-points): 11 s on 16 vCPUs (Intel Xeon).", "r²SCAN+rVV10 relaxation (9 atoms, 36 k-points, 5 steps): 14 s on 4 vCPUs (Intel Xeon).", "r²SCAN+rVV10 single point with band energies (9 atoms, 45 k-points, bands at 84 k-points): 9 s on 16 vCPUs (Intel Xeon).", "r²SCAN+rVV10 single point with band energies (9 atoms, 45 k-points, bands at 21 k-points): 10 s on 4 vCPUs (Intel Xeon).", "r²SCAN+rVV10+SOC single point with band energies (9 atoms, 30 k-points, bands at 11 k-points): 7 s on 16 vCPUs (Intel Xeon).", "Together these used 11 vCPU-minutes."]}}